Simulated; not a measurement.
{"conductor": "MoSi2 (C11b)", "boundary": "(112)[1-10] symmetric tilt boundary", "disorientation_deg": 60, "guest": "W in place of Mo", "series": ["The resistance that guests add to the (112)[1-10] symmetric tilt boundary of MoSi2 (C11b)", "The resistance that W adds to conductors' grain boundaries"], "method": "Landauer transmission at zero bias between two semi-infinite perfect crystals, from plane-wave PAW DFT in our DFT code, in r²SCAN, PBEsol and LAK (the meta-GGA of Lebeda, Aschebrock and Kümmel), all on one structure. The junction's potential comes from a slab of 107 atoms, with about 25 Å or more of each crystal, k-points that span 38 Å or more, a Gaussian smearing of 0.1 eV and no search for lower electronic states. The program then solved that slab again with Fermi–Dirac occupations at 300 K, on k-points that it chose for an error of 1% in the resistance (676 inequivalent ones in r²SCAN, where the table of runs counts the first run's). Each crystal's potential comes from a bulk run of its own. The plane waves fade out smoothly around 450 eV in r²SCAN, 330 eV in PBEsol and 570 eV in LAK. The conductance per area, G, is averaged over the electrons' energies at 300 K, with the atoms at rest, and is summed over 1,552 inequivalent k-points in r²SCAN, which the program refined. With G₁ and G₂ the perfect crystals' ballistic conductances, the specific resistance is 1/G − (1/G₁ + 1/G₂)/2, a formula that takes the arriving electrons' directions to be randomised. 1 fΩ m² is 10⁻¹⁵ Ω m². Those sizes and methods are of the cell with 4.89 guests per nm². The clean boundary has the same cutoffs, in its own repeat.", "structure_found_by": "The clean boundary is flat, ordered and at 0 K. 1,605 trials on interatomic potentials, ranked by the learned potential PET-MAD, proposed its forms, at the crystal's own composition. r²SCAN relaxed the best in a periodic bicrystal, whose boundaries are about 14 Å apart, and this is the lowest that ended soundly, or the simplest that ties with it. It was then set between two perfect crystals at r²SCAN's lattice, which were held at the offset of that bicrystal's grains, and r²SCAN relaxed the 21 Å between them again, in a slab with about 7 Å or more of each. At 1.22 guests per nm², a learned potential proposed the guest's sites, r²SCAN relaxed 2 of them, and the lowest sound one was taken. Each denser cell starts from that site in a smaller repeat, with no new search, so it needn't be the lowest form at its coverage, and whether it would form wasn't calculated. Every cell was relaxed as a bicrystal with guests at one of its two boundaries, whose grains could part and slide, and then between perfect crystals as the clean one was. The guests are an ordered array, and not a random one. The dilute guest had no moment over 0.1 μB, so no cell has spin.", "tests": "On 15 ordered grain boundaries in 11 conductors, 25 Å of each crystal in the slab changed the resistance by at most 0.5%. Relaxing a region about 10 Å thicker around each of those boundaries changed its resistance by at most 2%. As a second code, SIESTA with TBtrans repeated 200 of our smaller ordered boundaries in PBEsol, on the same structures and by the same formula. Of those, 95 had a guest, and 183 were drawn at random. It gave no result on 2 more. Our DFT code's whole resistance differed from SIESTA's by a median 1.3%, and by at most 20%. In seven null tests, in which the guest was the host's own atom in a shaken supercell, the resistance came within 1.5% of the clean boundary's, and our margin for a real change is twice that. Without the refined run, what the guests add in the main method moved by a median 0.2% of the clean boundary's resistance, and by at most 3%, in 51 cells of 19 cases. A null test at copper's coherent twin was then 3.6% off, so without that run the margin is 7% at a boundary that reflects under a tenth. None of those 51 cells was of this crystal.", "lab_check": "We found no usable measurement of what a known amount of an impurity adds to a boundary's resistance. On elemental metals' clean boundaries this method missed its lab check, as in earlier studies, since real polycrystals resisted up to several times as much.", "the_dilute_site": {"about": "In r²SCAN, PBEsol and RPBE, on r²SCAN's structures, scaled to each method's lattice, at a fixed length and at 0 K. A negative energy favours the boundary over the guest's lowest such site in the bulk. That form was also relaxed in a larger cell, of 432 sites, and these energies count from there. In 20 tests, twice the area moved such an energy by about 0.04 eV on average (3 to 6% of the mean size), and by 0.2 eV at most. The lab check above isn't of these energies.", "sort": "in place of Mo", "distance_from_the_boundary's_plane_A": 0.0, "segregation_energy_eV": {"r²SCAN": -0.02, "PBEsol": -0.04, "RPBE": -0.03}}, "by_coverage": [{"guests_per_nm2": 1.22, "guests'_spacing_along_their_rows_and_between_those_A": [9.1, 9.1], "doubts": ["Some of these results are doubtful; see the notes after them."], "results": {"r²SCAN": {"specific_resistance_fOhm_m2": 14.7, "conductance_per_fOhm_m2": 0.04468, "perfect_crystal's_ballistic_conductance_per_fOhm_m2": 0.13, "percent_of_channels_reflected": 65.6, "program's_estimate_of_the_k_sum's_error_in_the_conductance_percent": 1.0}, "PBEsol": {"specific_resistance_fOhm_m2": 13.6, "conductance_per_fOhm_m2": 0.04876, "perfect_crystal's_ballistic_conductance_per_fOhm_m2": 0.144, "percent_of_channels_reflected": 66.2, "program's_estimate_of_the_k_sum's_error_in_the_conductance_percent": 1.0}, "LAK": {"specific_resistance_fOhm_m2": 16.4, "conductance_per_fOhm_m2": 0.03992, "perfect_crystal's_ballistic_conductance_per_fOhm_m2": 0.116, "percent_of_channels_reflected": 65.7, "program's_estimate_of_the_k_sum's_error_in_the_conductance_percent": 0.9}}, "clean_boundary's_specific_resistance_fOhm_m2": {"r²SCAN": 14.8, "PBEsol": 13.7, "LAK": 16.4}, "added_resistance_fOhm_m2": {"r²SCAN": -0.2, "PBEsol": -0.1, "LAK": 0.1}, "added_as_percent_of_the_clean": {"r²SCAN": -1, "PBEsol": -1, "LAK": 0}, "agreement": "The change is within our margin of 3% in every method.", "in_r²SCAN": {"guest's_neighbours_within_1.25_times_its_shortest_bonds_A": {"Si": [2.59, 2.59, 2.66, 2.66, 2.73, 2.73, 2.73, 2.73, 2.75, 2.75]}, "widening_over_the_clean_boundary_A": 0.0, "grains'_slide_from_the_start_A": 0.0, "largest_change_in_a_distance_under_3.5_A_from_the_start_A": 0.0, "guest's_Bader_charge_e": 0.32}, "notes_on_the_results": {"doubts": ["In r²SCAN and PBEsol and LAK this cell or the clean one lacks the second, refined self-consistent run, so their difference is less sure.", "That matters more in this crystal. ", "In the transmission's longer slab r²SCAN leaves a force of 0.11 eV/Å on a relaxed atom.", "In r²SCAN, PBEsol and LAK: a crystal has few channels. "]}}, {"guests_per_nm2": 2.44, "guests'_spacing_along_their_rows_and_between_those_A": [6.4, 6.4], "doubts": ["Some of these results are doubtful; see the notes after them."], "results": {"r²SCAN": {"specific_resistance_fOhm_m2": 14.9, "conductance_per_fOhm_m2": 0.04426, "perfect_crystal's_ballistic_conductance_per_fOhm_m2": 0.13, "percent_of_channels_reflected": 65.9, "program's_estimate_of_the_k_sum's_error_in_the_conductance_percent": 1.0}, "PBEsol": {"specific_resistance_fOhm_m2": 13.6, "conductance_per_fOhm_m2": 0.04869, "perfect_crystal's_ballistic_conductance_per_fOhm_m2": 0.144, "percent_of_channels_reflected": 66.3, "program's_estimate_of_the_k_sum's_error_in_the_conductance_percent": 1.0}, "LAK": {"specific_resistance_fOhm_m2": 16.9, "conductance_per_fOhm_m2": 0.0393, "perfect_crystal's_ballistic_conductance_per_fOhm_m2": 0.116, "percent_of_channels_reflected": 66.2, "program's_estimate_of_the_k_sum's_error_in_the_conductance_percent": 1.0}}, "clean_boundary's_specific_resistance_fOhm_m2": {"r²SCAN": 14.8, "PBEsol": 13.7, "LAK": 16.4}, "added_resistance_fOhm_m2": {"r²SCAN": 0.1, "PBEsol": -0.1, "LAK": 0.5}, "added_as_percent_of_the_clean": {"r²SCAN": 0, "PBEsol": -1, "LAK": 3}, "agreement": "The change is within our margin of 3% in every method.", "in_r²SCAN": {"guest's_neighbours_within_1.25_times_its_shortest_bonds_A": {"Si": [2.59, 2.59, 2.66, 2.66, 2.73, 2.73, 2.73, 2.73, 2.75, 2.75]}, "widening_over_the_clean_boundary_A": 0.0, "grains'_slide_from_the_start_A": 0.0, "largest_change_in_a_distance_under_3.5_A_from_the_start_A": 0.05, "guest's_Bader_charge_e": 0.32}, "notes_on_the_results": {"doubts": ["In r²SCAN and PBEsol and LAK this cell or the clean one lacks the second, refined self-consistent run, so their difference is less sure.", "That matters more in this crystal. ", "In the transmission's longer slab r²SCAN leaves a force of 0.11 eV/Å on a relaxed atom.", "In r²SCAN, PBEsol and LAK: a crystal has few channels. "]}}, {"guests_per_nm2": 4.89, "guests'_spacing_along_their_rows_and_between_those_A": [4.5, 4.5], "doubts": ["Some of these results are doubtful; see the notes after them."], "results": {"r²SCAN": {"specific_resistance_fOhm_m2": 15.1, "conductance_per_fOhm_m2": 0.04398, "perfect_crystal's_ballistic_conductance_per_fOhm_m2": 0.13, "percent_of_channels_reflected": 66.2, "program's_estimate_of_the_k_sum's_error_in_the_conductance_percent": 0.7}, "PBEsol": {"specific_resistance_fOhm_m2": 13.6, "conductance_per_fOhm_m2": 0.04865, "perfect_crystal's_ballistic_conductance_per_fOhm_m2": 0.144, "percent_of_channels_reflected": 66.3, "program's_estimate_of_the_k_sum's_error_in_the_conductance_percent": 0.7}, "LAK": {"specific_resistance_fOhm_m2": 17.0, "conductance_per_fOhm_m2": 0.03912, "perfect_crystal's_ballistic_conductance_per_fOhm_m2": 0.116, "percent_of_channels_reflected": 66.4, "program's_estimate_of_the_k_sum's_error_in_the_conductance_percent": 0.8}}, "clean_boundary's_specific_resistance_fOhm_m2": {"r²SCAN": 14.8, "PBEsol": 13.6, "LAK": 16.3}, "added_resistance_fOhm_m2": {"r²SCAN": 0.3, "PBEsol": 0.0, "LAK": 0.7}, "added_as_percent_of_the_clean": {"r²SCAN": 2, "PBEsol": 0, "LAK": 4}, "agreement": "The change is within our margin of 3% in some of the methods.", "in_r²SCAN": {"guest's_neighbours_within_1.25_times_its_shortest_bonds_A": {"Si": [2.59, 2.59, 2.66, 2.66, 2.72, 2.72, 2.72, 2.72, 2.75, 2.75]}, "widening_over_the_clean_boundary_A": -0.01, "grains'_slide_from_the_start_A": 0.0, "largest_change_in_a_distance_under_3.5_A_from_the_start_A": 0.04, "guest's_Bader_charge_e": 0.32}, "notes_on_the_results": {"doubts": ["In the transmission's longer slab r²SCAN leaves a force of 0.11 eV/Å on a relaxed atom.", "In r²SCAN, PBEsol and LAK: a crystal has few channels. "]}}], "the_boundary": {"about": "In r²SCAN, for the clean boundary in the periodic bicrystal. A bond joins unlike atoms within 3.28 Å. An atom is disturbed if its neighbours lie, as a root mean square, over a tenth of the shortest bond from their places in either grain.", "lattice_constants_A": [3.202, 3.202, 7.818], "energy_J_m2": 1.623, "excess_volume_A3_per_A2": 0.39, "repeat's_area_A2": 20.5, "the_boundary's_plane_is": "a mirror", "disturbed_atoms_per_nm2": 34.2, "net_bonds_missing_per_nm2": 9.8, "shortest_distances_A": {"bicrystal": {"Mo–Mo": 3.16, "Mo–Si": 2.44, "Si–Si": 2.26}, "bulk": {"Mo–Mo": 3.2, "Mo–Si": 2.6, "Si–Si": 2.58}}}, "structure_at_4.89_guests_per_nm2": {"guest's_place_among_the_atoms_between_counted_from_0": 15, "repeat_in_the_plane_A": [[4.528, 0.0, 0.0], [0.0, 4.5174, 0.0]], "lower_crystal": {"fills_the_heights_below_A": 3.789, "vectors_A": [[0.0, 4.5174, 0.0], [-4.528, 0.0, 0.0], [2.264, 1.1347, 1.9591]], "atoms_A": [["Mo", 1.131, 7.333, 4.112], ["Si", 1.131, 5.065, 5.426], ["Si", 1.131, 2.836, 6.716]]}, "atoms_between_A": [["Mo", 1.131, 2.814, 4.113], ["Si", 3.395, 1.697, 4.754], ["Si", 1.131, 0.543, 5.42], ["Mo", 3.395, 3.946, 6.074], ["Si", 1.131, 2.829, 6.716], ["Si", 3.395, 1.677, 7.396], ["Mo", 1.131, 0.559, 8.016], ["Si", 3.395, 3.961, 8.679], ["Si", 1.131, 2.813, 9.361], ["Mo", 3.395, 1.693, 10.009], ["Si", 1.131, 0.559, 10.546], ["Si", 3.395, 3.955, 11.343], ["Mo", 1.131, 2.822, 11.903], ["Si", 3.395, 1.781, 12.757], ["Si", 1.131, 0.496, 12.972], ["W", 3.395, 3.999, 14.097], ["Si", 1.131, 0.496, 15.223], ["Si", 3.396, 1.781, 15.437], ["Mo", 1.132, 2.822, 16.292], ["Si", 3.396, 3.955, 16.851], ["Si", 1.132, 0.559, 17.649], ["Mo", 3.396, 1.694, 18.185], ["Si", 1.132, 2.813, 18.834], ["Si", 3.396, 3.961, 19.515], ["Mo", 1.132, 0.56, 20.179], ["Si", 3.396, 1.678, 20.799], ["Si", 1.132, 2.83, 21.479], ["Mo", 3.396, 3.947, 22.121], ["Si", 1.132, 0.544, 22.774], ["Si", 3.396, 1.698, 23.441], ["Mo", 1.133, 2.815, 24.082]], "upper_crystal": {"fills_the_heights_above_A": 24.405, "vectors_A": [[0.0, -4.5174, 0.0], [4.528, 0.0, 0.0], [-2.264, -1.1347, 1.9591]], "atoms_A": [["Mo", 3.397, -2.813, 18.205], ["Si", 3.397, -0.545, 19.519], ["Si", 3.397, 1.684, 20.81]]}}, "notes_on_the_results": {"doubts": ["In r²SCAN the guest hardly binds to this boundary, if at all, so it wouldn't gather there. Its site lies 0.0 Å from the plane."]}, "run_times": ["r²SCAN relaxation between two leads, in our DFT code (53 atoms): 12 s on one H200.", "r²SCAN relaxation of a bicrystal and its third vector, in our DFT code, 2 runs (84 to 168 atoms): 61 to 82 s each on 32 vCPUs (AMD EPYC).", "r²SCAN relaxation of a bicrystal and its third vector, in our DFT code, 2 runs (84 to 168 atoms): 9 to 12 s each on one H200.", "r²SCAN relaxation between two leads, in our DFT code, 3 runs (53 to 212 atoms): 44 to 581 s each on 32 vCPUs (AMD EPYC, Intel Xeon).", "r²SCAN transmission in our DFT code, 2 runs (107 to 428 atoms): 438 to 956 s each on one H100.", "PBEsol transmission in our DFT code, 3 runs (107 to 428 atoms): 96 to 995 s each on one H100.", "LAK transmission in our DFT code, 2 runs (107 to 428 atoms): 1,421 to 1,869 s each on one H100.", "r²SCAN transmission in our DFT code, 2 runs (107 to 214 atoms): 742 to 3,173 s each on 32 vCPUs (AMD EPYC, Intel Xeon).", "PBEsol transmission in our DFT code, 2 runs (107 to 214 atoms): 212 to 2,302 s each on 32 vCPUs (AMD EPYC).", "LAK transmission in our DFT code, 2 runs (107 to 214 atoms): 1,507 to 9,459 s each on 32 vCPUs (AMD EPYC 9755, Intel Xeon).", "r²SCAN relaxation of a bicrystal and its third vector, in our DFT code, 2 runs (42 atoms): 14 to 35 s each on 16 vCPUs (AMD EPYC).", "r²SCAN transmission in our DFT code (107 atoms): 157 s on one H200.", "LAK transmission in our DFT code (107 atoms): 167 s on one H200."]}